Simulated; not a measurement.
{"formula": "Sr2Fe2OS2F2", "space_group": "I4/mmm", "property": "dielectric response", "method": {"name": "r²SCAN finite displacements for the vibrations and the Born charges, by forces and Berry phases, and HSE06 perturbation theory for the electronic permittivity, at 0 K, in its magnetic order and averaged over that order's domains", "program": "dft", "known_error": "In our tests of this method on magnetic insulators in which HSE06 gave a value, most of them with a U, the electronic permittivity was typically 5% from the measured one (12 crystals, whose mean errors reached 10%), and the static one typically 7% (15, many measured at room temperature, whose mean errors reached 21%)."}, "notes": ["Perturbation theory here doesn't take r²SCAN with spin, so the electronic permittivity is HSE06's, on the same structure.", "The indices and the reflectance, at normal incidence, hold well below the gap and above the vibrations, and the polarisability is by Clausius and Mossotti's relation. A single permittivity is a mean over directions, and the single index and the reflectance follow from the mean electronic permittivity. The principal indices are listed lowest first, and the birefringence is their spread.", "Tensors have x along a and y in the plane of a and b, and a Born tensor is that of the atom at its site's listed position, with a row for each direction of the field.", "The listed frequencies are harmonic, at Γ and transverse, with each degenerate set given once. Stability away from Γ wasn't calculated.", "The remaining notes are on the crystal's structure and ground state.", "r²SCAN can choose the wrong magnetic order, or give one to a crystal that really has none."], "caution": "Some of these results are doubtful; see the notes after them.", "values": {"static_permittivity": 16.1, "electronic_permittivity": 4.34, "ionic_permittivity": 11.8, "refractive_index": 2.08, "principal_refractive_indices": [1.918, 2.16, 2.16], "birefringence": 0.242, "reflectance_below_the_gap": 0.123, "electronic_polarisability_Å3_per_formula_unit": 18.3, "static_permittivity_tensor": [[17.1, 0, 0], [0, 17.1, 0], [0, 0, 14.3]], "electronic_permittivity_tensor": [[4.67, 0, 0], [0, 4.67, 0], [0, 0, 3.68]], "born_charges_e": [{"site": "Sr", "mean": 2.77, "tensor": [[2.57, 0, 0], [0, 2.57, 0], [0, 0, 3.17]]}, {"site": "Fe", "mean": 2.1, "tensor": [[3.03, 0, 0], [0, 2.44, 0], [0, 0, 0.83]]}, {"site": "O", "mean": -2.69, "tensor": [[-3.6, 0, 0], [0, -3.6, 0], [0, 0, -0.89]]}, {"site": "S", "mean": -1.94, "tensor": [[-2.2, 0, 0], [0, -2.2, 0], [0, 0, -1.42]]}, {"site": "F", "mean": -1.58, "tensor": [[-1.31, 0, 0], [0, -1.31, 0], [0, 0, -2.14]]}], "infrared_active_frequencies_cm-1": [78, 92, 146, 203, 203, 238, 257, 335, 474], "permittivity_that_each_adds": [0.14, 1.83, 4.82, 1.65, 1.44, 0.96, 0.05, 0.21, 0.71], "other_optical_frequencies_cm-1": [88, 111, 176, 185, 239, 280, 313], "highest_polar_longitudinal_frequency_cm-1": 544}, "structure": {"cell": {"a": 4.013, "c": 18.081}, "sites": [["Sr", "4e", 0, 0, 0.1708], ["Fe", "4c", 0, 0.5, 0], ["O", "2a", 0, 0, 0], ["S", "4e", 0, 0, 0.4071], ["F", "4d", 0, 0.5, 0.25]], "relaxed_in": "r²SCAN", "starting_structure": "a measured one from the Crystallography Open Database"}, "ground_state": {"method": "r²SCAN", "program": "dft", "energy_above_hull_meV_per_atom": 23, "magnetic_order": "antiferromagnetic"}, "notes_on_the_results": {"notes": ["Of the 11.8 that the ions add to the mean permittivity, 4.82 comes from the vibration at 146 cm⁻¹ (kinetic energy 66% Fe and 22% S), 1.83 from that at 92 cm⁻¹ (45% Sr, 25% Fe, 19% O and 10% S) and 1.65 from that at 203 cm⁻¹ (57% S and 40% Fe). The lowest vibration that adds 0.1 or more is at 78 cm⁻¹ (55% Fe and 34% Sr), and adds 0.14. The polar vibrations' mean frequency, weighted by what each adds and taken over inverse squares, is 145 cm⁻¹.", "The lowest optical vibration's kinetic energy is 55% Fe and 34% Sr, and the highest one's 85% O and 12% Fe.", "Where the gap without exact exchange is narrow or closed, as it is here, HSE06's electronic permittivity can be far off.", "Whether it has a gap depends on its magnetic state, since it is a metal in at least one other that was tried.", "The structure's symmetry forbids piezoelectricity.", "For comparison, the crystal was relaxed again and calculated wholly in PBEsol, with a U of 3.5 eV on Fe. Its volume there is 1.4% smaller. That gives a mean electronic permittivity of 5.05 and a static one of 15.8, with the lowest vibration at 81 cm⁻¹. That relaxation, and any run in PBEsol with phonons or Berry phases, count in this record's times, but not in its values.", "The remaining notes are on the crystal's structure and ground state.", "Without a U, the gap in r²SCAN of a compound with moments on an open d shell can be several times too narrow."]}, "run_times": {"this_property": ["r²SCAN finite-difference Γ-point phonons with their ground state (36 atoms, 75 k-points, spin-polarised): 2.4 h on 16 vCPUs (AMD EPYC).", "r²SCAN single point with Berry-phase polarisation, 35 runs (36 atoms, 100 k-points, spin-polarised): 5.2 to 15 min each on 16 vCPUs (AMD EPYC), summing to 6.6 h.", "HSE06 single point (36 atoms, 18 k-points, spin-polarised): 89 s on 16 vCPUs (AMD EPYC).", "HSE06 DFPT permittivity and Born charges with their ground state (36 atoms, 18 k-points, spin-polarised): 47 min on 32 vCPUs (AMD EPYC).", "PBEsol+U single point, 2 runs (36 atoms, 18 k-points, spin-polarised): 24 to 36 s each on 4 vCPUs (AMD EPYC).", "PBEsol+U single point (36 atoms, 75 k-points, spin-polarised): 23 s on 16 vCPUs (AMD EPYC).", "PBEsol+U search for the lowest filling of the orbitals (36 atoms, 9 k-points, spin-polarised, light settings): 88 s on 4 vCPUs (AMD EPYC).", "PBEsol+U relaxation (36 atoms, 18 k-points, spin-polarised, 6 steps): 19 s on 16 vCPUs (AMD EPYC).", "PBEsol+U single point with band energies, 3 runs (36 atoms, 75 k-points, spin-polarised): from 26 s (bands at 10 k-points) to 56 s (bands at 60 k-points) on 16 vCPUs (AMD EPYC), summing to 2.1 min.", "PBEsol+U DFPT Γ-point phonons, permittivity and Born charges with their ground state (36 atoms, 32 k-points, 128-point k-mesh for the field's response in a reduced basis, spin-polarised): 80 min on 32 vCPUs (AMD EPYC).", "Together these used 213 vCPU-hours."]}}